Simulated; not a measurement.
{"formula": "K4BiSc3O8", "space_group": "R-3m", "property": "band gap", "method": {"name": "HSE06, without phonons or spin–orbit coupling, but for the values that name the coupling", "program": "dft", "known_error": "In our tests on 56 compounds of Tl, Pb or Bi, HSE06 without spin–orbit coupling missed the measured gap by 0.5 eV on average, and was usually too wide."}, "notes": ["Whether the gap is direct is left open, since the calculated cell is nearly 4 copies of a smaller one, whose bands it folds together.", "The change that spin–orbit coupling makes to the gap is from HSE06 made self-consistent with it.", "In our tests on 16 gaps under 4 eV, HSE06 with the coupling was 0.2 eV narrower than measured on average, and it can be 1 eV narrower in an ionic crystal."], "structure": {"cell": {"a": 6.637, "c": 18.377}, "sites": [["K", "3a", 0, 0, 0], ["K", "9e", 0.5, 0, 0], ["Bi", "3b", 0, 0, 0.5], ["Sc", "9d", 0.5, 0, 0.5], ["O", "6c", 0, 0, 0.2265], ["O", "18h", 0.1542, 0.8458, 0.1056]], "relaxed_in": "r²SCAN", "starting_structure": "a calculated one from the Alexandria database"}, "values": {"band_gap_eV": 3.49, "gap_type": null, "least_direct_gap_eV": null, "band_gap_with_spin_orbit_eV": 3.19}, "ground_state": {"method": "r²SCAN", "program": "dft", "energy_above_hull_meV_per_atom": 62, "band_gap_eV": 2.83, "band_gap_with_spin_orbit_eV": 2.55, "magnetic_order": "none"}, "run_times": {"this_property": ["HSE06 single point with band energies, 2 runs (16 atoms): 14 s (16 k-points, bands at 4 k-points) and 31 s (50 k-points, bands at 5 k-points) on 16 vCPUs (Intel Xeon).", "HSE06+SOC single point with band energies (16 atoms, 16 k-points, bands at 4 k-points): 55 s on 16 vCPUs (AMD EPYC).", "Together these used 27 vCPU-minutes."]}}